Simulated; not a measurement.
{"formula": "Ge2IBr3", "space_group": "C2/m", "property": "relaxed structure and formation energy", "method": {"name": "r²SCAN+rVV10", "program": "dft", "known_error": "On layered crystals in our tests, it missed measured formation enthalpies by 0.08 eV per atom and volumes by 1.9% on average. Its competing phases and elements may have used any of our builds. Put on one zero, their energies agreed within 0.13 meV per atom in nine of ten, but about one magnetic run in fifty ended in another state."}, "notes": ["The values with spin–orbit coupling rest on a further run, with no atom moved. All the others leave it out.", "The hull is built from a list of measured and predicted phases of these elements, in the same method. Most of those were relaxed by a learned potential and then loosely by DFT, which in a few left the potential's cell as it was.", "A label such as Ge1 counts that element's sites, in the structure's order.", "Our list of phases has no other structure of this formula, so none was compared.", "The gap of a halide in r²SCAN+rVV10 is typically 25 to 35% too narrow, by our tests."], "values": {"formation_energy_eV_per_atom": -0.482, "energy_above_hull_meV_per_atom": 17, "cohesive_energy_eV_per_atom": 2.82, "band_gap_eV": 2.26, "gap_is_direct": false, "least_direct_gap_eV": 2.3, "density_g_per_cm3": 4.5, "volume_Å3_per_atom": 31.51, "magnetic_order": "none", "formation_energy_with_spin_orbit_eV_per_atom": -0.476, "band_gap_with_spin_orbit_eV": 2.17, "least_direct_gap_with_spin_orbit_eV": 2.2, "dimensions_of_bonding": 2, "is_polar": false, "nearest_neighbours_Å": {"Ge–Br": 2.61, "Ge–I": 2.9}, "neighbours": {"Ge1": "4 Br (1 at 2.61, 2 at 2.93 and 1 at 3.15 Å) and 2 I at 2.90 Å [GeBr₄I₂ octahedron, uneven bonds]", "Ge2": "5 Br (1 at 2.66, 2 at 2.75 and 2 at 2.92 Å) and 1 I at 3.16 Å [GeBr₅I octahedron, angles 86 to 95°]", "I": "3 Ge (2 at 2.90 and 1 at 3.16 Å)", "Br1": "3 Ge (1 at 2.66 and 2 at 2.92 Å)", "Br2": "3 Ge (1 at 2.61 and 2 at 2.93 Å)", "Br3": "3 Ge (2 at 2.75 and 1 at 3.15 Å, the nearest two 95° apart)"}, "shortest_distances_of_other_pairs_Å": {"Ge–Ge": 3.99}, "lowest_mixture_of_other_formulas": [{"formula": "GeBr2", "space_group": "P2_1/c", "share_of_atoms": 0.75, "formation_energy_eV_per_atom": -0.563, "structure_is_from": "the Materials Project"}, {"formula": "GeI2", "space_group": "R-3m", "share_of_atoms": 0.25, "formation_energy_eV_per_atom": -0.307, "structure_is_from": "the Materials Project"}], "energy_above_that_mixture_meV_per_atom": 17}, "structure": {"cell": {"a": 17.557, "b": 4.058, "c": 14.27, "beta": 131.95}, "sites": [["Ge", "4i", 0.2458, 0, 0.3764], ["Ge", "4i", 0.2344, 0, 0.8669], ["I", "4i", 0.3832, 0, 0.8142], ["Br", "4i", 0.1308, 0, 0.9425], ["Br", "4i", 0.1282, 0, 0.4271], ["Br", "4i", 0.3809, 0, 0.3044]], "relaxed_in": "r²SCAN+rVV10", "before_relaxation": {"source": "a calculated one from the Alexandria database", "space_group": "C2/m", "cell": {"a": 18.544, "b": 4.121, "c": 14.282, "beta": 127.49}, "sites": [["Ge", "4i", 0.2429, 0, 0.3727], ["Ge", "4i", 0.2507, 0, 0.8774], ["I", "4i", 0.3796, 0, 0.8064], ["Br", "4i", 0.1411, 0, 0.9499], ["Br", "4i", 0.1431, 0, 0.4572], ["Br", "4i", 0.3526, 0, 0.2877]]}}, "notes_on_the_results": {"notes": ["DFT reaches this structure both by itself and after a learned potential has taken the relaxation's first steps. No distortion of lower symmetry was looked for, except any that an order of spins or orbitals brings, so the crystal may be unstable against one.", "Through its 2 I and 4 Br, Ge1 shares edges with 6 Ge. Through its 1 I and 5 Br, Ge2 shares edges with 6 Ge.", "The strongest bonds, judged by their lengths, form layers, and the shortest contact between those is I–Br at 3.97 Å.", "The formation energy is relative to diamond Ge, solid I₂ and solid Br₂.", "No moments survive from a start with parallel spins.", "The band gap is indirect, from a point near k = (1, 0.11, −1) to the zone-boundary point k = (1, 0, −1). At their nearest, the two edges' k-points lie 0.17 Å⁻¹ apart. The least direct gap lies at the zone-boundary point k = (1, 0, −1). Here k is in the reciprocal axes of the conventional cell."]}, "run_times": {"relaxation_and_ground_state": ["The learned potential PET-MAD, first guess at the structure, which DFT may not use (12 atoms): 15 s on 4 vCPUs (AMD EPYC).", "r²SCAN+rVV10 single point (12 atoms, 36 k-points, spin-polarised): 5 s on 16 vCPUs (AMD EPYC).", "r²SCAN+rVV10 single point, 2 runs (12 atoms): 17 s (20 k-points) and 21 s (24 k-points, spin-polarised) on 4 vCPUs (Intel Xeon).", "r²SCAN+rVV10 relaxation, 4 runs (12 atoms): from 9 s (24 k-points, 9 steps) to 13 s (36 k-points, 10 steps) on 16 vCPUs, summing to 41 s.", "r²SCAN+rVV10 single point with band energies, 2 runs (12 atoms, 36 k-points): 5 s (bands at 40 k-points) and 11 s (bands at 64 k-points) on 16 vCPUs (AMD EPYC).", "r²SCAN+rVV10 single point with band energies (12 atoms, 36 k-points, bands at 15 k-points): 14 s on 4 vCPUs (Intel Xeon).", "r²SCAN+rVV10+SOC single point with band energies (12 atoms, 20 k-points, bands at 10 k-points): 12 s on 16 vCPUs (Intel Xeon).", "Together these used 24 vCPU-minutes."]}}